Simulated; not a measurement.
{"formula": "ScInSe2", "space_group": "R3m", "property": "a calculation that gave no result", "of": {"calculation": "the study of a defect in DD-RSH-CAM", "settings": {"put": "vacancy", "on": "Se"}}, "method": {"name": "the study of a defect in DD-RSH-CAM, for the crystal as relaxed in r²SCAN+rVV10", "program": "dft"}, "caution": "The crystal's structure or ground state is in some doubt; see the notes after the results.", "structure": {"cell": {"a": 3.869, "c": 23.192}, "sites": [["Sc", "3a", 0, 0, 0], ["In", "3a", 0, 0, 0.168], ["Se", "3a", 0, 0, 0.3999], ["Se", "3a", 0, 0, 0.6007]], "relaxed_in": "r²SCAN+rVV10", "starting_structure": "a calculated one from the Alexandria database"}, "ground_state": {"method": "r²SCAN+rVV10", "program": "dft", "energy_above_hull_meV_per_atom": 46, "magnetic_order": "none"}, "notes_on_the_results": {"notes": ["In r²SCAN the crystal has almost no gap, so it has no permittivity from which to take a share of exact exchange.", "The remaining notes are on the crystal's structure and ground state.", "Another structure of this formula, one built by analogy with a form of TlScSe₂, in space group R-3m, lies 10 meV per atom below the crystal.", "In r²SCAN+rVV10, a gap as narrow as this crystal's is often half the real one, or less."]}}